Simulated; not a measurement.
{"formula": "Ti6MoIn5", "space_group": "C2/m", "property": "magnetic ground state among collinear orders", "method": {"name": "r²SCAN", "program": "dft", "known_error": "On metals with no moment on V to Ni or in an f shell in our tests, it told rightly whether a magnet has a net moment or is an antiferromagnet in 4 of 7, gave moments to 7 of 18 that have no magnetic order, and made weak magnets' moments several times too large. Its competing phases and elements may have used any of our builds. Put on one zero, their energies agreed within 0.13 meV per atom in nine of ten, but about one magnetic run in fifty ended in another state."}, "notes": ["The moments are spins alone, and a site's is that within a sphere whose radius is about 0.4 of its atom's shortest bond.", "A label such as Ti1 counts that element's sites, in the structure's order.", "r²SCAN can give a metal moments that are too large, or that the real one lacks, and can choose the wrong order."], "caution": "Some of these results are doubtful; see the notes after them.", "structure": {"cell": {"a": 14.502, "b": 6.026, "c": 5.112, "beta": 92.24}, "sites": [["Ti", "4g", 0, 0.2367, 0], ["Ti", "8j", 0.1583, 0.2388, 0.6552], ["Mo", "2c", 0, 0, 0.5], ["In", "2d", 0, 0.5, 0.5], ["In", "4i", 0.1672, 0, 0.172], ["In", "4i", 0.331, 0, 0.8409]], "relaxed_in": "r²SCAN", "starting_structure": "a calculated one from the Alexandria database"}, "values": {"magnetic_order": "antiferromagnetic", "kind_of_order_is_decided_in_this_method": false, "net_moment_μB_per_formula_unit": 0.0, "site_moments_μB": {"Ti1": [0.58, -0.58], "Ti2": [0.55, -0.55], "Mo": [0.42, -0.42]}, "list_of_orders": [{"order": "the ground state's order (spins opposed in all of the Mo–Ti2 pairs at 2.80 Å, all of the Mo–Ti1 pairs at 2.92 Å, all of the Ti2–Ti2 pairs at 3.14 Å and none at 3.16 Å)", "energy_meV_per_magnetic_atom": -0.7}, {"order": "Mo opposed to Ti (spins opposed in all of the Mo–Ti2 pairs at 2.80 Å, all of the Mo–Ti1 pairs at 2.92 Å, none of the Ti2–Ti2 pairs at 3.14 Å and none at 3.16 Å)", "energy_meV_per_magnetic_atom": 0}, {"order": "spins opposed in all of the Mo–Ti2 pairs at 2.80 Å, all of the Ti2–Ti2 pairs at 3.14 Å and none at 3.16 Å (0.6 μB on only 2/3 of the Ti and 0.3 μB on Mo)", "energy_meV_per_magnetic_atom": 5.0}]}, "ground_state": {"method": "r²SCAN", "program": "dft", "energy_above_hull_meV_per_atom": 60}, "notes_on_the_results": {"notes": ["By their coarse meshes of k-points, the list's energies can be several meV off.", "The magnetic order is undecided, since the lowest states are too close to rank with confidence. One of them has a net moment of 3.5 μB per formula unit, and the values are for another. Spins are opposed in all of the Mo–Ti2 pairs at 2.80 Å and in none of the Ti1–Ti1 pairs at 2.85 Å.", "This is the lowest state found from 30 collinear starts. The list's distances and energies, per Ti or Mo atom, are from rougher runs with fewer k-points, on the structure relaxed from parallel spins. With the two compared states relaxed and with the full k-points, this state lies 1.3 meV per Ti or Mo atom below the state that parallel spins led to. Some spins of a parallel start turned over by themselves, so there is no relaxed parallel state to compare with. The list leaves out the state without moments, which lies at +9.3."]}}